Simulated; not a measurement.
{"formula": "C13H13NO3S", "space_group": "P-1", "property": "effective masses", "method": {"name": "r²SCAN+rVV10 without spin–orbit coupling or phonons, as the bare bands' conductivity masses, averaged over each edge's carriers at 300 K", "program": "The DFT code and BoltzTraP2 26.3.1"}, "notes": ["A carrier's mass is the harmonic mean over directions.", "The distance to the next band is the least at one k-point, among the states within 0.1 eV of the edge.", "Values are capped at 50 mₑ. A heavier mass is only rough, and the interpolation's noise can make it far too light.", "Coordinates of k are in the reciprocal axes of the conventional cell.", "The remaining notes are on the crystal's structure and ground state.", "In a crystal of molecules, the gap in r²SCAN+rVV10 was typically 35 to 45% narrower than by G₀W₀ in our tests."], "structure": {"cell": {"a": 8.103, "b": 8.698, "c": 8.875, "alpha": 101.6, "beta": 99.91, "gamma": 102.48}, "sites": [["C", "2i", 0.0268, 0.2452, 0.398], ["C", "2i", 0.0396, 0.0945, 0.3189], ["C", "2i", 0.0971, 0.0428, 0.7083], ["C", "2i", 0.1218, 0.7416, 0.5474], ["C", "2i", 0.1312, 0.7583, 0.0474], ["C", "2i", 0.1711, 0.6494, 0.134], ["C", "2i", 0.2447, 0.027, 0.6544], ["C", "2i", 0.2588, 0.8784, 0.5729], ["C", "2i", 0.259, 0.8968, 0.0546], ["C", "2i", 0.3373, 0.6764, 0.2243], ["C", "2i", 0.3597, 0.5325, 0.8007], ["C", "2i", 0.4253, 0.9268, 0.1463], ["C", "2i", 0.4653, 0.8164, 0.231], ["H", "2i", 0.001, 0.7377, 0.9779], ["H", "2i", 0.0739, 0.5423, 0.1347], ["H", "2i", 0.0901, 0.1612, 0.7701], ["H", "2i", 0.1317, 0.625, 0.4832], ["H", "2i", 0.1338, 0.3513, 0.4165], ["H", "2i", 0.1566, 0.0841, 0.279], ["H", "2i", 0.2291, 0.9843, -0.0101], ["H", "2i", 0.2702, 0.4656, 0.6889], ["H", "2i", 0.3229, 0.6418, 0.8513], ["H", "2i", 0.3761, 0.871, 0.5324], ["H", "2i", 0.3647, 0.4553, 0.8833], ["H", "2i", 0.4525, 0.6191, 0.4264], ["H", "2i", 0.4768, 0.9643, 0.8474], ["O", "2i", 0.312, 0.3259, 0.0858], ["O", "2i", 0.3757, 0.1676, 0.6766], ["O", "2i", 0.4452, 0.3144, 0.3559], ["N", "2i", 0.3753, 0.5661, 0.3157], ["S", "2i", 0.4319, 0.4034, 0.2352]], "relaxed_in": "r²SCAN+rVV10", "starting_structure": "a measured one from the Crystallography Open Database"}, "values": {"electron_mass_mₑ": 4.7, "electron_masses_by_direction_mₑ": {"at 21° from [1−10]": 2.6, "at 16° from [110]": 5.4, "at 7° from the normal to the ab plane": 13}, "electron_density_of_states_mass_mₑ": 6.1, "effective_density_of_conduction_states_at_300_K_per_cm3": 3.7e+20, "conduction_bottom_at": "near k = (0.44, −0.46, 0.26)", "distance_to_the_next_conduction_band_eV": 0.03, "hole_mass_mₑ": 11, "hole_masses_by_direction_mₑ": {"at 10° from [101]": 4.9, "at 16° from the normal to the ac plane": 18, "at 13° from [10−1]": "over 50"}, "hole_density_of_states_mass_mₑ": 10, "effective_density_of_valence_states_at_300_K_per_cm3": 8.1e+20, "valence_top_at": "zone-boundary point k = (0, 0, 0.5)", "distance_to_the_next_valence_band_eV": 0.02}, "ground_state": {"method": "r²SCAN+rVV10", "program": "dft", "energy_above_hull_meV_per_atom": 222, "magnetic_order": "none"}, "notes_on_the_results": {"notes": ["Holes, whose edge lies at the zone-boundary point k = (0, 0, 0.5): 4.90 mₑ at 10° from [101], 17.7 at 16° from the normal to the ac plane and 95 at 13° from [10−1], with a harmonic mean of 11.1. Their density-of-states mass, with all bands and valleys, is 10.1 mₑ. At the edge's own wavevector, the next band lies 0.14 eV lower. Among the states within 0.1 eV of the edge, that vertical distance falls to about 0.02 eV.", "The remaining notes are on the crystal's structure and ground state.", "Its volume ends 7% smaller than in the measured structure from which it began. The calculation leaves out thermal and zero-point expansion."], "on_the_method": {"known_error": "We have no test on crystals of molecules or on bands as narrow as its electrons' and holes', whose masses depend strongly on the functional, and whose real carriers often hop as small polarons."}}, "run_times": {"this_property": ["r²SCAN+rVV10 single point with band energies, 5 runs (62 atoms, 18 k-points): from 10 s (bands at 1 k-point) to 1.9 min (bands at 320 k-points) on 16 vCPUs (Intel Xeon), summing to 4.2 min.", "BoltzTraP2, band interpolation and Boltzmann transport (62 atoms, 6 bands, 313 irreducible k-points): 4 s on 4 vCPUs (Intel Xeon).", "Together these used 67 vCPU-minutes."]}}